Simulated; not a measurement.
{"formula": "NiMnTeO6", "space_group": "P4_2nm", "property": "relaxed structure and formation energy", "method": {"name": "r²SCAN+U (U = 2.4 eV on Ni and 1.7 eV on Mn)", "program": "dft", "known_error": "On oxides and halides with a U in our tests, it missed measured formation enthalpies by 0.03 eV per atom and volumes by 1% on average. Its competing phases and elements may have used any of our builds. Put on one zero, their energies agreed within 0.13 meV per atom in nine of ten, but about one magnetic run in fifty ended in another state."}, "notes": ["A learned potential took the relaxation's first steps, and DFT finished it. No distortion of lower symmetry was looked for, except any that an order of spins or orbitals brings, so the crystal may be unstable against one.", "The values with spin–orbit coupling rest on a further run, with no atom moved and the spins started along c. All the others leave it out.", "The hull is built from a list of measured and predicted phases of these elements, in the same method. Most of those were relaxed by a learned potential and then loosely by DFT, which in a few left the potential's cell as it was.", "The energies of the metals with a U, and of O₂, F₂ and Cl₂, each have a shift that is fitted to measured formation enthalpies.", "A label such as O1 counts that element's sites, in the structure's order.", "The formation energy is relative to Ni's fitted energy, Mn's fitted energy, trigonal Te and O₂'s fitted energy.", "Our list of phases has no other structure of this formula, so none was compared.", "In our tests on oxides, the gap in r²SCAN with a U missed measured ones by 0.5 eV on average, and was about as often too wide as too narrow.", "r²SCAN+U can choose the wrong magnetic order, or give one to a crystal that really has none."], "values": {"formation_energy_eV_per_atom": -1.441, "energy_above_hull_meV_per_atom": 0, "band_gap_eV": 0.81, "gap_is_direct": false, "least_direct_gap_eV": 0.92, "density_g_per_cm3": 6.05, "volume_Å3_per_atom": 10.28, "magnetic_order": "ferromagnetic", "kind_of_order_is_decided_in_this_method": true, "net_moment_μB_per_formula_unit": 5.0, "formation_energy_with_spin_orbit_eV_per_atom": -1.433, "band_gap_with_spin_orbit_eV": 0.81, "dimensions_of_bonding": 3, "is_polar": true, "nearest_neighbours_Å": {"Mn–O": 1.91, "Te–O": 1.93, "Ni–O": 2.01}, "neighbours": {"Ni": "6 O (4 at 2.01 and 2 at 2.02 Å) [NiO₆ octahedron, angles 79 to 101°]", "Mn": "6 O (2 at 1.91 and 4 at 1.92 Å) [MnO₆ octahedron, angles 78 to 99°]", "Te": "6 O (2 at 1.93 and 4 at 1.94 Å) [TeO₆ octahedron, angles 77 to 100°]", "O1": "1 Mn at 1.92 Å, 1 Te at 1.94 Å and 1 Ni at 2.01 Å", "O2": "1 Mn at 1.91 Å, 1 Te at 1.94 Å and 1 Ni at 2.01 Å", "O3": "1 Mn at 1.92 Å, 1 Te at 1.93 Å and 1 Ni at 2.02 Å"}, "shortest_distances_of_other_pairs_Å": {"Ni–Mn": 2.97}, "lowest_mixture_of_other_formulas": [{"formula": "NiTeO4", "space_group": "P2_1/c", "share_of_atoms": 0.667, "formation_energy_eV_per_atom": -1.219, "structure_is_from": "the Materials Project"}, {"formula": "MnO2", "space_group": "P4_2/mnm", "share_of_atoms": 0.333, "formation_energy_eV_per_atom": -1.836, "structure_is_from": "the Materials Project"}], "energy_above_that_mixture_meV_per_atom": -16}, "structure": {"cell": {"a": 4.544, "c": 8.961}, "sites": [["Ni", "2a", 0, 0, 0], ["Mn", "2a", 0, 0, 0.3309], ["Te", "2a", 0, 0, 0.6673], ["O", "4c", 0.1871, 0.1871, 0.4976], ["O", "4c", 0.1989, 0.1989, 0.1727], ["O", "4c", 0.201, 0.201, 0.8269]], "relaxed_in": "r²SCAN+U (U = 2.4 eV on Ni and 1.7 eV on Mn)", "before_relaxation": {"source": "a calculated one from the Alexandria database", "space_group": "P4_2nm", "cell": {"a": 4.603, "c": 9.107}, "sites": [["Ni", "2a", 0, 0, 0], ["Mn", "2a", 0, 0, 0.3312], ["Te", "2a", 0, 0, 0.6673], ["O", "4c", 0.1875, 0.1875, 0.4986], ["O", "4c", 0.1982, 0.1982, 0.1715], ["O", "4c", 0.1992, 0.1992, 0.8278]]}}, "notes_on_the_results": {"notes": ["Through its 6 O, Ni shares edges with 1 Mn and 1 Te, and corners with 4 Mn and 4 Te. Through its 6 O, Mn shares edges with 1 Ni and 1 Te, and corners with 4 Ni and 4 Te. Through its 6 O, Te shares edges with 1 Ni and 1 Mn, and corners with 4 Ni and 4 Mn.", "The relaxed crystal is itself among the listed phases, one from Alexandria.", "Occupations of the d shells' natural orbitals, out of 1 for each spin, with U = 1.7 eV on Mn and 2.4 eV on Ni: Ni, majority 1.00, 0.99 × 2, 0.98, 0.97 and minority 1.00, 0.99 × 2, 0.15, 0.14; Mn, majority 0.99 × 3, 0.53, 0.50 and minority 0.30, 0.28, 0.14, 0.13, 0.07.", "The band gap is indirect, from X to A. Both edges of the gap belong to the majority spin. The least direct gap within one spin lies at A."]}, "run_times": {"relaxation_and_ground_state": ["The learned potential PET-OMat, first guess at the structure, which DFT may not use (18 atoms): 9 s on 4 vCPUs (AMD EPYC).", "r²SCAN+U single point, 9 runs (18 atoms): from 17 s (100 k-points, light settings) to 43 s (192 k-points, spin-polarised) on 4 vCPUs (AMD EPYC), summing to 3.8 min.", "r²SCAN+U single point, 13 runs (spin-polarised): from 13 s (36 atoms, 75 k-points, light settings) to 91 s (72 atoms, 64 k-points) on 16 vCPUs, summing to 7.6 min.", "r²SCAN+U relaxation, 4 runs (spin-polarised, 5 steps): from 15 s (18 atoms, 100 k-points) to 61 s (72 atoms, 12 k-points) on 16 vCPUs (AMD EPYC), summing to 1.9 min.", "r²SCAN+U single point with band energies, 2 runs (18 atoms, 256 k-points, spin-polarised): 14 s (bands at 7 k-points) and 31 s (bands at 72 k-points) on 16 vCPUs (AMD EPYC).", "r²SCAN+U single point with band energies (18 atoms, 64 k-points, bands at 17 k-points, spin-polarised): 33 s on 4 vCPUs (AMD EPYC).", "r²SCAN+U+SOC single point with band energies (18 atoms, 64 k-points, bands at 17 k-points): 70 s on 16 vCPUs (AMD EPYC).", "Together these used 3.3 vCPU-hours."]}}